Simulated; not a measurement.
{"formula": "Ba(IO3)2·H2O", "space_group": "C2/c", "property": "the elastic constants, and the bulk, shear and Young's moduli", "method": {"name": "small strains, starting from the crystal as relaxed in optB86b-vdW", "program": "VASP 6.6.1", "run_in": "optB86b-vdW", "as_run": ["VASP strained the relaxed crystal, in optB86b-vdW."], "in_general": "The cell is strained slightly along each independent direction, its atoms are relaxed, and the elastic constants are read from the stresses, in the ground state's own method and magnetic order. The moduli are Hill's means for a dense polycrystal at 0 K. They say how a perfect crystal gives at first, and nothing of when it yields or breaks. Our DFT code, VASP or ABINIT gives the forces and stresses, and our own scripts fit the constants to them. Outside our DFT code they also relax the atoms, and they correct VASP's stress for its cutoff."}, "notes": ["VASP strained the relaxed crystal, in optB86b-vdW."], "caution": "Some of these results are doubtful; see the notes after them.", "values": {"bulk_modulus_in_GPa": null, "shear_modulus_in_GPa": null, "Young's_modulus_in_GPa": null}, "structure": {"cell": {"a": 13.161, "b": 7.913, "c": 9.06, "beta": 131.66}, "sites": [["Ba", "4e", 0, 0.1378, 0.25], ["H", "8f", 0.034, 0.2702, 0.8647], ["I", "8f", 0.1856, 0.4615, 0.6941], ["O", "4e", 0, 0.8003, 0.25], ["O", "8f", 0.0833, 0.3422, 0.0894], ["O", "8f", 0.1455, 0.0536, 0.6338], ["O", "8f", 0.1853, 0.4092, 0.4972]], "relaxed_in": "optB86b-vdW", "starting_structure": "a measured one from the Crystallography Open Database"}, "notes_on_the_results": {"notes": ["Stiffness: a strain of about 1% moves atoms by up to 0.40 Å, too far for the stresses to be taken as linear in it, so there are no reliable elastic constants. The crystal is very soft along that motion, or unstable. Atoms of the site O1 move furthest, one of them roughly along [101], under the strain ε₂ = −1%, ε₄ = +1.5% (x along a and y in the plane of a and b).", "A linear fit to the stresses all the same gives, in GPa, C₁₁ = 61.5, C₁₂ = 19.2, C₁₃ = 19.0, C₂₂ = 45.1, C₂₃ = 27.5, C₃₃ = 93.3, C₄₄ = 3.6, C₅₅ = 13.1, C₆₆ = −7.7, C₁₅ = 2.1, C₂₅ = −5.8, C₃₅ = 1.9, C₄₆ = 14.5 (atoms relaxed under strains of about 1%, x along a and y in the plane of a and b). By those the crystal would be mechanically unstable. These numbers may be far off, and don't count as results."]}, "run_times": {"this_calculation": ["The learned potential PET-OMat, finite-difference Hessian to precondition DFT's relaxation, 8 runs (24 atoms): 11 to 15 s each on 4 vCPUs (Intel Xeon), summing to 1.7 min.", "VASP, optB86b-vdW relaxation in a fixed cell for the elastic constants, 8 runs (24 atoms, 60 k-points): from 4.6 min (3 steps) to 57 min (17 steps) on 32 vCPUs, summing to 2.9 h.", "Together these used 94 vCPU-hours."]}}